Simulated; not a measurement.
{"formula": "La2PdP2", "space_group": "P6_3/mmc", "property": "relaxed structure and formation energy", "method": {"name": "r²SCAN", "program": "dft", "known_error": "On compounds other than oxides and halides in our tests, it missed measured formation enthalpies by 0.06 eV per atom and volumes by 1.6% on average. Its competing phases and elements may have used one too. Put on one zero, their energies agreed within 0.13 meV per atom in nine of ten, but about one magnetic run in fifty ended in another state."}, "notes": ["A learned potential took the relaxation's first steps, and DFT finished it. No distortion of lower symmetry was looked for, except any that an order of spins or orbitals brings, so the crystal may be unstable against one.", "The hull is built from a list of measured and predicted phases of these elements, in the same method. Most of those were relaxed by a learned potential and then loosely by DFT, which in a few left the potential's cell as it was.", "In our tests the cohesive energies of 22 transition metals missed by 0.4 eV per atom on average, and a compound carries its elements' errors in proportion.", "The states at the Fermi level are averaged over about 0.1 eV.", "A label such as P1 counts that element's sites, in the structure's order.", "The formation energy is relative to double hcp La, fcc Pd (ferromagnetic in r²SCAN, unlike the real metal; the moments lower that metal by about 10 meV per Pd atom) and black P (measured enthalpies usually start from red P or else from white P, which lies higher).", "Our list of phases has no other structure of this formula, so none was compared."], "structure": {"cell": {"a": 4.28, "c": 15.035}, "sites": [["La", "4f", "1/3", "2/3", 0.6169], ["Pd", "2b", 0, 0, 0.25], ["P", "2a", 0, 0, 0], ["P", "2c", "1/3", "2/3", 0.25]], "relaxed_in": "r²SCAN", "before_relaxation": {"source": "a calculated one, made by putting other elements into a structure from the Materials Project or the Crystallography Open Database and relaxing it with the learned potential PET-OMat", "space_group": "P6_3/mmc", "cell": {"a": 4.292, "c": 14.881}, "sites": [["La", "4f", "1/3", "2/3", 0.6161], ["Pd", "2b", 0, 0, 0.25], ["P", "2a", 0, 0, 0], ["P", "2c", "1/3", "2/3", 0.25]]}}, "values": {"formation_energy_eV_per_atom": -1.593, "energy_above_hull_meV_per_atom": 1, "cohesive_energy_eV_per_atom": 5.34, "band_gap_eV": 0.0, "states_at_fermi_level_per_eV_per_atom": 0.22, "unenhanced_sommerfeld_coefficient_mJ_per_K2_per_mol_of_atoms": 0.52, "density_g_per_cm3": 6.21, "volume_Å3_per_atom": 23.85, "magnetic_order": "none", "dimensions_of_bonding": 3, "is_polar": false, "nearest_neighbours_Å": {"Pd–P": 2.47, "La–P": 3.03}, "neighbours": {"La": "6 P (3 at 3.03 and 3 at 3.18 Å) and 3 Pd at 3.18 Å [LaP₆ octahedron, angles 85 to 93°]", "Pd": "3 P at 2.47 Å and 6 La at 3.18 Å [PdP₃ trigonal plane]", "P1": "6 La at 3.03 Å", "P2": "3 Pd at 2.47 Å and 6 La at 3.18 Å"}, "lowest_mixture_of_other_formulas": [{"formula": "LaPdP", "space_group": "P6_3/mmc", "share_of_atoms": 0.6, "formation_energy_eV_per_atom": -1.442, "structure_is_from": "the Materials Project"}, {"formula": "LaP", "space_group": "Fm-3m", "share_of_atoms": 0.4, "formation_energy_eV_per_atom": -1.823, "structure_is_from": "the Materials Project"}], "energy_above_that_mixture_meV_per_atom": 1}, "notes_on_the_results": {"notes": ["Through its 6 P, La shares a face with 1 La, edges with 9 La and 3 Pd, and corners with 9 La (La–P–La 134 to 180°) and 3 Pd. Through its 3 P, Pd shares edges with 6 La, and corners with 6 La and 6 Pd (Pd–P–Pd 120°).", "No lower state came from starting with parallel spins.", "It has no gap, as the valence and conduction bands overlap, by at least 0.45 eV."]}, "run_times": {"relaxation_and_ground_state": ["The learned potential PET-MAD, first guess at the structure, which DFT may not use (10 atoms): 10 s on 4 vCPUs (Intel Xeon).", "r²SCAN single point, 5 runs (10 atoms): from 10 s (192 k-points, light settings) to 24 s (576 k-points) on 4 vCPUs (AMD EPYC), summing to 75 s.", "r²SCAN relaxation (10 atoms, 243 k-points, 6 steps): 8 s on 16 vCPUs (AMD EPYC).", "r²SCAN single point with band energies, 2 runs (10 atoms, 243 k-points): 13 s (bands at 101 k-points) and 16 s (bands at 258 k-points) on 16 vCPUs (AMD EPYC).", "r²SCAN single point with band energies (10 atoms, 243 k-points, bands at 8 k-points): 19 s on 4 vCPUs (AMD EPYC).", "Together these used 17 vCPU-minutes."]}}